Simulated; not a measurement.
{"formula": "Ti6ZnSn", "space_group": "Pm-3", "property": "relaxed structure and formation energy", "method": {"name": "r²SCAN", "program": "dft", "known_error": "On alloys and other crystals with few anions or none in our tests, it missed measured formation enthalpies by 0.05 eV per atom and volumes by 1.5% on average. Its competing phases and elements may have used one too. Put on one zero, their energies agreed within 0.13 meV per atom in nine of ten, but about one magnetic run in fifty ended in another state."}, "notes": ["A learned potential took the relaxation's first steps, and DFT finished it. No distortion of lower symmetry was looked for, except any that an order of spins or orbitals brings, so the crystal may be unstable against one.", "The values with spin–orbit coupling rest on a further run, with no atom moved and the spins started along c. All the others leave it out.", "The hull is built from a list of measured and predicted phases of these elements, in the same method. Most of those were relaxed by a learned potential and then loosely by DFT, which in a few left the potential's cell as it was.", "In our tests the cohesive energies of 22 transition metals missed by 0.4 eV per atom on average, and a compound carries its elements' errors in proportion.", "The states at the Fermi level are averaged over about 0.1 eV.", "The formation energy is relative to ω-Ti (lower in r²SCAN than its usual form), hcp Zn and grey Sn.", "Our list of phases has no other structure of this formula, so none was compared.", "r²SCAN puts grey tin, the reference for Sn, about 0.1 eV per atom too far below white tin, the metal (against the real difference in Mehl et al., arXiv:2010.07168). So a metal's formation energy can be about 0.1 eV too high for each Sn atom, as our fit to measured intermetallics also finds, with a wide scatter. That changes its energy above the hull only where elemental Sn is a competing phase."], "caution": "Some of these results are doubtful; see the notes after them.", "structure": {"cell": {"a": 5.149}, "sites": [["Ti", "6f", 0.244, 0, 0.5], ["Zn", "1a", 0, 0, 0], ["Sn", "1b", 0.5, 0.5, 0.5]], "relaxed_in": "r²SCAN", "before_relaxation": {"source": "a calculated one from the Open Quantum Materials Database", "space_group": "Pm-3", "cell": {"a": 5.134}, "sites": [["Ti", "6f", 0.2436, 0, 0.5], ["Zn", "1a", 0, 0, 0], ["Sn", "1b", 0.5, 0.5, 0.5]]}}, "values": {"formation_energy_eV_per_atom": -0.204, "energy_above_hull_meV_per_atom": 35, "cohesive_energy_eV_per_atom": 4.31, "band_gap_eV": 0.0, "states_at_fermi_level_per_eV_per_atom": 1.06, "unenhanced_sommerfeld_coefficient_mJ_per_K2_per_mol_of_atoms": 2.5, "density_g_per_cm3": 5.73, "volume_Å3_per_atom": 17.06, "magnetic_order": "antiferromagnetic", "kind_of_order_is_decided_in_this_method": true, "net_moment_μB_per_formula_unit": 0.0, "formation_energy_with_spin_orbit_eV_per_atom": -0.205, "band_gap_with_spin_orbit_eV": 0.0, "states_at_fermi_level_with_spin_orbit_per_eV_per_atom": 1.06, "dimensions_of_bonding": 3, "is_polar": false, "nearest_neighbours_Å": {"Ti–Ti": 2.51, "Ti–Zn": 2.86, "Ti–Sn": 2.89}, "neighbours": {"Ti": "10 Ti (1 at 2.51, 1 at 2.64 and 8 at 3.15 Å), 2 Zn at 2.86 Å and 2 Sn at 2.89 Å", "Zn": "12 Ti at 2.86 Å [icosahedron]", "Sn": "12 Ti at 2.89 Å [icosahedron]"}, "lowest_mixture_of_other_formulas": [{"formula": "Ti3Sn", "space_group": "Pm-3n", "share_of_atoms": 0.5, "formation_energy_eV_per_atom": -0.344, "structure_is_by_analogy": true}, {"formula": "Ti2Zn", "space_group": "I4/mmm", "share_of_atoms": 0.375, "formation_energy_eV_per_atom": -0.18, "structure_is_from": "the Materials Project"}, {"formula": "Ti", "share_of_atoms": 0.125}], "energy_above_that_mixture_meV_per_atom": 35}, "notes_on_the_results": {"notes": ["The relaxed crystal is itself among the listed phases, one from OQMD.", "DFT often gives a metal weak moments that the real one lacks, so this one's may not be real.", "In its magnetic order, a distortion strains the crystal by up to 0.3%, which is averaged out in the structure that is given."]}, "run_times": {"relaxation_and_ground_state": ["The learned potential PET-MAD, first guess at the structure, which DFT may not use (8 atoms): 12 s on 4 vCPUs (Intel Xeon).", "r²SCAN single point, 10 runs (8 atoms): from 8 s (5×5×5 k-mesh, spin-polarised) to 54 s (432 k-points, spin-polarised, light settings) on 4 vCPUs (AMD EPYC), summing to 4.1 min.", "r²SCAN single point, 6 runs (spin-polarised): from 12 s (8 atoms, 432 k-points, light settings) to 24 s (16 atoms, 216 k-points, light settings) on 16 vCPUs (AMD EPYC), summing to 1.7 min.", "r²SCAN relaxation, 3 runs (spin-polarised): from 12 s (8 atoms, 250 k-points, 4 steps) to 18 s (16 atoms, 5×5×5 k-mesh, 5 steps) on 16 vCPUs (AMD EPYC), summing to 42 s.", "r²SCAN relaxation (8 atoms, 250 k-points, 5 steps): 11 s on 4 vCPUs (AMD EPYC).", "r²SCAN single point, 2 runs (16 atoms, spin-polarised): 65 s (432 k-points) and 3.2 min (216 k-points, light settings) on 16 vCPUs (AMD EPYC).", "r²SCAN relaxation (16 atoms, 144 k-points, spin-polarised, 7 steps): 2.9 min on 16 vCPUs (AMD EPYC).", "r²SCAN single point with band energies (16 atoms, 432 k-points, bands at 154 k-points, spin-polarised): 1.7 min on 16 vCPUs (AMD EPYC).", "r²SCAN single point with density of states (16 atoms, 64 k-points, 512-point k-mesh for the density of states, spin-polarised): 17 s on 16 vCPUs (AMD EPYC).", "r²SCAN+SOC single point with density of states (16 atoms, 64 k-points, 512-point k-mesh for the density of states): 6.0 min on 16 vCPUs (AMD EPYC).", "Together these used 5.0 vCPU-hours."]}}